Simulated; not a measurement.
{"property": "adsorption energy", "adsorbate": "ZnMe2", "adsorbate_name": "dimethylzinc", "adsorbate_formula": "C2H6Zn", "surface": "TiN(111), with a full layer of NH in the places of the next N", "definition": "The energy of the slab with one adsorbate, less those of the relaxed clean slab and the free adsorbate, so that a negative one means binding. It has no zero-point, thermal or spin–orbit term.", "method": "Plane-wave PAW DFT, with a dipole correction and Gaussian smearing of 0.2 eV, extrapolated to none. r²SCAN+rVV10 relaxed the slabs at a cutoff of 570 eV with a shifted 2×2 mesh, and their energies are single points with a shifted 3×3 mesh. rev-vdW-DF2 and vdW-DF2 each relaxed the lowest structure and its references again, with no search of its own (so a looser form may be lower in it) and with the slab scaled to its own lattice, at 510 eV (570 for vdW-DF2). The free adsorbate is in a box, at Γ with 0.01 eV of smearing, relaxed from a conformer that the learned potential OrbMol chose. The DFT code's cutoffs are the middle of a smooth edge, and its single points have its search for lower electronic states. The slab's runs have no spin.", "slab": "The slab was cut from the bulk crystal, with 7 atomic layers, of which 4 are Ti. The lowest 3 are held at the bulk's places. A held layer of O covers its back. Its cell has 48 Ti, 48 N, 12 H and 12 O, and one adsorbate on one side, which is 1.08 per nm².", "search": "The learned potential PET-MAD with D3 and another learned potential proposed poses from 240 starts and 48 further moves. DFT took a few steps in 10 trials, and went on to relax 4. The search was for the whole molecule, and didn't look for its reactions, whose products may lie much lower. Starts were put in contact, so a barrier may lie between the gas and a structure here.", "known_errors": "This sort of face wasn't checked against measurements. On others r²SCAN+rVV10 mostly bound small adsorbates too strongly, with mean errors of 23% for atoms, radicals and CO on bare metals, 31% for other molecules there and 41% on bare conducting compounds. Against the RPA on its own structures, on Cu, Ru, Mo and TiN, r²SCAN+rVV10 bound molecules more strongly by 0.42 eV on average (44%, in 38 cases), and atoms and radicals by 0.45 eV (12%, in 17). rev-vdW-DF2 did so by 21% and 13%. In 70 random cases, two searches that were at least as thorough as this one differed by over 0.05 eV in five (by up to 1.2 eV, or about 50%), and in a sixth only one of them found a minimum with the molecule whole. So a lower structure is missed in a few per cent or more. In 25 cases, 1.3 to 2 times the area moved the energy by 0.02 eV on average (1%), and 0.19 at most. On ten metallic faces two more held layers moved CO's and O's energies by 0.06 eV on average (2%), and by 0.13 at most.", "notes": ["The full, ordered layer is an idealised ending."], "adsorption_energy_eV": {"r²SCAN+rVV10": -0.43, "rev-vdW-DF2": -0.35, "vdW-DF2": -0.37}, "agreement": "The 3 functionals agree on the sign. They span 0.08 eV, or 19% of r²SCAN+rVV10's value.", "in_r²SCAN+rVV10": {"geometry": {"about": "A bond here is a distance within 0.4 Å of the sum of two covalent radii, or 0.3 Å with H.", "binding": "No atom of it is within bonding distance of the surface, and it has no ordinary hydrogen bond.", "pair_that_comes_nearest_to_a_bond_ang": {"adsorbate Zn to surface H": 2.64}, "height_of_its_lowest_Zn_over_the_outermost_N_ang": 3.1, "largest_move_in_the_slab_but_for_H_ang": {"Ti": 0.02}, "shortest_distance_to_its_periodic_images_ang": 5.64}, "parts_of_the_energy_eV": {"straining_the_slab": 0.02, "straining_the_adsorbate": 0.02, "between_its_periodic_images_without_the_slab": 0.0, "joining_the_two_in_those_shapes": -0.47}, "rVV10's_term_within_the_whole_eV": -0.28, "bader_charges_e": {"net_on_the_adsorbate's_atoms": 0.0}, "dipole_of_the_free_adsorbate_debye": 0.0, "work_function_clean_and_covered_eV": [2.49, 2.61], "structure": {"about": "In Å, from the slab's nearest atom, with z along the outward normal.", "cell_ang": [[10.347, 0.0, 0.0], [-5.174, 8.961, 0.0], [0.0, 0.0, 31.0]], "adsorbate": ["Zn 1.27 -2.24 2.09", "C 3.17 -2.48 2.22", "H 3.71 -1.55 2.00", "H 3.53 -3.24 1.52", "H 3.45 -2.79 3.23", "C -0.64 -2.01 2.19", "H -0.99 -1.28 1.46", "H -1.17 -2.95 2.00", "H -0.93 -1.67 3.19"], "nearest_atoms_of_the_slab": ["H 0.00 0.00 0.00", "H -2.62 -1.56 -0.01", "H 2.58 -4.54 0.00", "H 5.18 -3.01 0.00", "H 2.70 -1.53 -0.01", "H -0.12 -3.05 -0.01", "H 5.18 -0.04 0.00", "H -2.61 -4.51 0.00", "N 0.00 -0.03 -1.01", "N -2.59 -1.53 -1.02", "N 2.58 -4.52 -1.02", "N 5.17 -3.02 -1.02", "N 0.00 -3.02 -1.02", "N 2.58 -1.52 -1.02", "H -2.60 1.45 0.00", "H 5.17 -6.01 0.00", "Ti 3.45 -3.02 -2.09", "N 5.17 -0.03 -1.02", "N -2.59 -4.51 -1.02", "H 2.58 1.46 0.00", "Ti -1.73 -0.03 -2.08", "H -0.01 -6.02 0.00"]}}, "as_the_other_functionals_relaxed_it": {"rev-vdW-DF2": {"lattice_longer_by_percent": 0.1, "distance_from_its_Zn_to_H_ang": 2.76}, "vdW-DF2": {"lattice_longer_by_percent": 2.5, "distance_from_its_Zn_to_H_ang": 2.88}}, "orbital_levels_from_the_vacuum_eV": {"about": "An empty level within 1.2 eV of the vacuum is left out.", "r²SCAN+rVV10": {"free_adsorbate": {"highest_filled": -6.28}}}, "runs_below": "They are those on the slab with its adsorbate, and any that ran out of memory. The references' had like inputs, and are left out with their warnings. The first steps were stopped after six on purpose, which the DFT code can call a failure.", "run_times": ["relaxations with a learned potential, and not DFT (129 atoms): 28 s on one shared H100.", "search for poses with the learned potential PET-MAD-S 1.6.0 and D3 (129 atoms): 1,438 s on 16 vCPUs (AMD EPYC).", "r²SCAN+rVV10 first steps from several poses in the DFT code, 3 runs (129 atoms): 1,405 to 2,184 s each on 8 vCPUs (AMD EPYC, Intel Xeon).", "r²SCAN+rVV10 relaxation, 3 runs (129 atoms): 87 to 281 s each on 8 vCPUs (AMD EPYC, Intel Xeon).", "run in the DFT code that needed more memory, 2 runs: 398 to 1,491 s each on 8 vCPUs (AMD EPYC, Intel Xeon).", "r²SCAN+rVV10 single point (129 atoms): 467 s on 16 vCPUs (Intel Xeon).", "r²SCAN+rVV10 single point, 3 runs (129 atoms): 751 to 1,248 s each on 8 vCPUs (AMD EPYC, Intel Xeon).", "rev-vdW-DF2 relaxation (129 atoms): 460 s on 8 vCPUs (Intel Xeon).", "rev-vdW-DF2 single point (129 atoms): 139 s on 8 vCPUs (AMD EPYC).", "vdW-DF2 relaxation (129 atoms): 1,937 s on 8 vCPUs (Intel Xeon).", "vdW-DF2 single point (129 atoms): 214 s on 16 vCPUs (Intel Xeon)."]}